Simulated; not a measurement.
{"formula": "Fe3Pt", "space_group": "Pm-3m", "property": "relaxed structure and ground state", "method": {"name": "vdW-DF3-opt2", "program": "VASP 6.6.1", "in_general": "The crystal is relaxed with density functional theory in VASP, a plane-wave PAW code, using vdW-DF3-opt2, a nonlocal van der Waals functional, with spin. DFT starts from a learned potential's guess (PET-MAD or PET-OMat) where that lies near the starting structure, and from the starting structure too where the guess goes far. A few collinear magnetic orders are tried wherever a moment survives, and the relaxation keeps the starting symmetry unless such an order lowers it. All this is at 0 K, for perfectly ordered crystals, without zero-point energy, spin–orbit coupling or a Hubbard U. VASP gives the energies, forces and stresses, and our own optimiser moves the atoms and the cell, with the stress corrected for the finite cutoff.", "caveats": ["This functional's exchange is a GGA's, which makes a magnetic insulator's gap far too narrow, or closes it. In our test rev-vdW-DF2 gave NiCl₂ 1.0 eV, where HSE06 gave 4.2."]}, "notes": ["This functional's exchange is a GGA's, which makes a magnetic insulator's gap far too narrow, or closes it. In our test rev-vdW-DF2 gave NiCl₂ 1.0 eV, where HSE06 gave 4.2."], "values": {"volume_Å3_per_atom": 12.71, "density_g_per_cm3": 11.84, "formation_energy_eV_per_atom": -0.047, "band_gap_eV": 0.0, "magnetic_order": "ferromagnetic", "net_spin_moment_μB_per_formula_unit": 8.34, "largest_atomic_spin_moment_μB": 2.69}, "structure": {"cell": {"a": 3.704}, "sites": [["Fe", "3c", 0, 0.5, 0.5], ["Pt", "1a", 0, 0, 0]], "relaxed_in": "vdW-DF3-opt2", "starting_structure": "a measured one from the Crystallography Open Database", "before_relaxation": {"space_group": "Pm-3m", "cell": {"a": 3.73}, "sites": [["Fe", "3c", 0, 0.5, 0.5], ["Pt", "1a", 0, 0, 0]]}}, "measured": ["Measured at an unlisted temperature: a = 3.730 Å (Buschow et al., Journal of Magnetism and Magnetic Materials 38, 1, 1983; COD 1523353). The relaxed volume is 2.1% smaller."], "notes_on_the_results": {"notes": ["Relaxed Fe₃Pt: space group Pm-3m, 4 atoms in the primitive cell, 12.71 Å³ per atom, 11.84 g/cm³", "Neighbours: Fe has 8 Fe at 2.62 Å and 4 Pt at 2.62 Å [cuboctahedron]. Pt has 12 Fe at 2.62 Å [cuboctahedron]. The shortest Pt–Pt distance is 3.70 Å.", "Formation energy: −0.047 eV per atom, from ferromagnetic bcc Fe (space group Im-3m) and fcc Pt (space group Fm-3m).", "Magnetism: ferromagnetic, with a net moment of 8.34 μB per formula unit (μ₀M = 1.911 T). The moments within atomic spheres, whose radii are about 0.4 of each atom's shortest bond and so grow with it, are Fe 2.69, Pt 0.39 μB.", "This is the lowest state found from nine collinear starts. On the structure relaxed from parallel spins, rougher runs with fewer k-points give the states these energies in meV per Fe, by the share of Fe–Fe pairs that are opposed: parallel, 0; 1/3 at 2.62 Å and 1/3 at 3.70 Å, +14.2; 1/4 at 2.62 Å and half at 3.70 Å, +40; 2/3 at 2.62 Å and 1/3 at 3.70 Å, +43. With each relaxed and with the full k-points, the best other state lies 14.8 meV per Fe higher. The list leaves out further states, from +57 up.", "Band gap (vdW-DF3-opt2): none, so it is a metal. The density of states at the Fermi level, averaged over about 0.1 eV, is 1.09 per eV per atom. Its spin polarisation is 51%, in favour of the minority spin."]}, "run_times": {"this_calculation": ["VASP, vdW-DF3-opt2 single point, 11 runs: from 19 s (4 atoms, 5×5×5 k-mesh, spin-polarised, light settings) to 15 min (8 atoms, 1,000 k-points, spin-polarised) on 16 vCPUs, summing to 30 min.", "VASP, vdW-DF3-opt2 single point (16 atoms, 108 k-points, spin-polarised, light settings): 5.5 min on 32 vCPUs (AMD EPYC).", "The learned potential PET-OMat, finite-difference Hessian to precondition DFT's relaxation, 5 runs: from 8 s (8 atoms) to 10 s (4 atoms) on 4 vCPUs (AMD EPYC), summing to 44 s.", "VASP, vdW-DF3-opt2 relaxation, 5 runs: from 1.7 min (4 atoms, 500 k-points, spin-polarised, 3 steps) to 32 min (8 atoms, 180 k-points, spin-polarised, 7 steps) on 16 vCPUs, summing to 51 min.", "VASP, vdW-DF3-opt2 single point with band energies (4 atoms, 2,000 k-points, bands at 85 k-points, spin-polarised): 1.9 min on 16 vCPUs (AMD EPYC).", "Together these used 25 vCPU-hours."]}}